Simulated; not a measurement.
{"series": "recombinative desorption, as the cover of the other sites changes (reaction: H* + H* → H₂(g); crystal: Si; face: (001)-2×1; at neighbouring atoms of two dimers in one row (Si–H and Ge–H))", "what_changes": "the cover of the other sites", "about": "These values are gathered from the members' own records, and the series may have further members that aren't given here. A pair of members is compared in the methods that have both. The methods disagree on it if two put it in opposite orders, each by more than any stated margin, and it's otherwise too close to tell if one is within that margin. Signs are counted likewise. A percentage is null where the mean size is within the margin. Agreement between methods doesn't show that they're right.", "quantities": [{"quantity": "the barrier from the lowest earlier minimum on the surface to the saddle, in eV", "methods_and_checks": ["Plane-wave PAW DFT on slabs in the DFT code, with no zero-point terms. A learned potential proposed the structures, r²SCAN+rVV10 converged them, and any other method is a single point on those. This sort of step missed our check against measurements. Against 6 measured barriers to the desorption of H₂ from Si, Ge and diamond, and of HCl and HBr from Ge, with zero-point terms added and the lowest of our mechanisms for each, r²SCAN+rVV10 was off by 0.33 eV on average (15% of their mean size), and too high in 4. On the same structures the error was 0.34 eV (15%) in HSE06-D3(BJ), 0.43 eV (19%) in rev-vdW-DF2, 0.49 eV (21%) in RPBE. Of 8 differences over 0.3 eV between those cases, r²SCAN+rVV10 had the right sign in 8, and was off by 0.63 eV (39%) on average. Most of the references rest on desorption peaks with an assumed prefactor, and are uncertain by about 15%. The largest misses, on diamond, are each for one mechanism. RPBE has no dispersion term, so can put a state that dispersion binds, as it does a large adsorbed molecule, far too high. The methods' agreement is therefore also counted without it."], "members": [{"member": "H", "r²SCAN+rVV10": 2.01, "HSE06-D3(BJ)": 2.02, "rev-vdW-DF2": 1.72, "RPBE": 1.76}, {"member": "none", "r²SCAN+rVV10": 1.91, "HSE06-D3(BJ)": 1.92, "rev-vdW-DF2": 1.64, "RPBE": 1.69}], "agreement": {"margin": 0.03, "all methods but RPBE": {"on_each_member's_sign": {"agree": 2, "disagree": 0}, "on_each_pair's_order": {"agree": 1, "disagree": 0}}, "all methods": {"on_each_member's_sign": {"agree": 2, "disagree": 0}, "on_each_pair's_order": {"agree": 1, "disagree": 0}}, "HSE06-D3(BJ) against r²SCAN+rVV10": {"on_each_member's_sign": {"agree": 2, "disagree": 0}, "on_each_pair's_order": {"agree": 1, "disagree": 0}, "mean_difference": 0.01, "mean_absolute_difference_as_percent_of_the_mean_size": 0.5, "mean_absolute_difference_in_changes_between_members_as_percent_of_their_mean_size": 0.0}, "rev-vdW-DF2 against r²SCAN+rVV10": {"on_each_member's_sign": {"agree": 2, "disagree": 0}, "on_each_pair's_order": {"agree": 1, "disagree": 0}, "mean_difference": -0.28, "mean_absolute_difference_as_percent_of_the_mean_size": 14.3, "mean_absolute_difference_in_changes_between_members_as_percent_of_their_mean_size": 20.0}, "RPBE against r²SCAN+rVV10": {"on_each_member's_sign": {"agree": 2, "disagree": 0}, "on_each_pair's_order": {"agree": 1, "disagree": 0}, "mean_difference": -0.235, "mean_absolute_difference_as_percent_of_the_mean_size": 12.0, "mean_absolute_difference_in_changes_between_members_as_percent_of_their_mean_size": 30.0}}}, {"quantity": "the largest rise on the whole way from the reactants to the products, any desorption included, in eV", "methods_and_checks": ["Plane-wave PAW DFT on slabs in the DFT code, with no zero-point terms. A learned potential proposed the structures, r²SCAN+rVV10 converged them, and any other method is a single point on those. This sort of step missed our check against measurements. Against 6 measured barriers to the desorption of H₂ from Si, Ge and diamond, and of HCl and HBr from Ge, with zero-point terms added and the lowest of our mechanisms for each, r²SCAN+rVV10 was off by 0.33 eV on average (15% of their mean size), and too high in 4. On the same structures the error was 0.34 eV (15%) in HSE06-D3(BJ), 0.43 eV (19%) in rev-vdW-DF2, 0.49 eV (21%) in RPBE. Of 8 differences over 0.3 eV between those cases, r²SCAN+rVV10 had the right sign in 8, and was off by 0.63 eV (39%) on average. Most of the references rest on desorption peaks with an assumed prefactor, and are uncertain by about 15%. The largest misses, on diamond, are each for one mechanism. RPBE has no dispersion term, so can put a state that dispersion binds, as it does a large adsorbed molecule, far too high. The methods' agreement is therefore also counted without it."], "members": [{"member": "H", "r²SCAN+rVV10": 2.01, "HSE06-D3(BJ)": 2.05, "rev-vdW-DF2": 1.89, "RPBE": 1.76}, {"member": "none", "r²SCAN+rVV10": 1.91, "HSE06-D3(BJ)": 1.92, "rev-vdW-DF2": 1.64, "RPBE": 1.69}], "agreement": {"margin": 0.03, "all methods but RPBE": {"on_each_member's_sign": {"agree": 2, "disagree": 0}, "on_each_pair's_order": {"agree": 1, "disagree": 0}}, "all methods": {"on_each_member's_sign": {"agree": 2, "disagree": 0}, "on_each_pair's_order": {"agree": 1, "disagree": 0}}, "HSE06-D3(BJ) against r²SCAN+rVV10": {"on_each_member's_sign": {"agree": 2, "disagree": 0}, "on_each_pair's_order": {"agree": 1, "disagree": 0}, "mean_difference": 0.025, "mean_absolute_difference_as_percent_of_the_mean_size": 1.3, "mean_absolute_difference_in_changes_between_members_as_percent_of_their_mean_size": 30.0}, "rev-vdW-DF2 against r²SCAN+rVV10": {"on_each_member's_sign": {"agree": 2, "disagree": 0}, "on_each_pair's_order": {"agree": 1, "disagree": 0}, "mean_difference": -0.195, "mean_absolute_difference_as_percent_of_the_mean_size": 9.9, "mean_absolute_difference_in_changes_between_members_as_percent_of_their_mean_size": 150.0}, "RPBE against r²SCAN+rVV10": {"on_each_member's_sign": {"agree": 2, "disagree": 0}, "on_each_pair's_order": {"agree": 1, "disagree": 0}, "mean_difference": -0.235, "mean_absolute_difference_as_percent_of_the_mean_size": 12.0, "mean_absolute_difference_in_changes_between_members_as_percent_of_their_mean_size": 30.0}}}, {"quantity": "the reaction energy, in eV", "methods_and_checks": ["Plane-wave PAW DFT on slabs in the DFT code, with no zero-point terms. A learned potential proposed the structures, r²SCAN+rVV10 converged them, and any other method is a single point on those. This sort of step missed our check against measurements. Against 6 measured barriers to the desorption of H₂ from Si, Ge and diamond, and of HCl and HBr from Ge, with zero-point terms added and the lowest of our mechanisms for each, r²SCAN+rVV10 was off by 0.33 eV on average (15% of their mean size), and too high in 4. On the same structures the error was 0.34 eV (15%) in HSE06-D3(BJ), 0.43 eV (19%) in rev-vdW-DF2, 0.49 eV (21%) in RPBE. Of 8 differences over 0.3 eV between those cases, r²SCAN+rVV10 had the right sign in 8, and was off by 0.63 eV (39%) on average. Most of the references rest on desorption peaks with an assumed prefactor, and are uncertain by about 15%. The largest misses, on diamond, are each for one mechanism. RPBE has no dispersion term, so can put a state that dispersion binds, as it does a large adsorbed molecule, far too high. The methods' agreement is therefore also counted without it."], "members": [{"member": "H", "r²SCAN+rVV10": 2.01, "HSE06-D3(BJ)": 2.05, "rev-vdW-DF2": 1.89, "RPBE": 1.74}, {"member": "none", "r²SCAN+rVV10": 1.52, "HSE06-D3(BJ)": 1.43, "rev-vdW-DF2": 1.0, "RPBE": 0.86}], "agreement": {"margin": 0.03, "all methods but RPBE": {"on_each_member's_sign": {"agree": 2, "disagree": 0}, "on_each_pair's_order": {"agree": 1, "disagree": 0}}, "all methods": {"on_each_member's_sign": {"agree": 2, "disagree": 0}, "on_each_pair's_order": {"agree": 1, "disagree": 0}}, "HSE06-D3(BJ) against r²SCAN+rVV10": {"on_each_member's_sign": {"agree": 2, "disagree": 0}, "on_each_pair's_order": {"agree": 1, "disagree": 0}, "mean_difference": -0.025, "mean_absolute_difference_as_percent_of_the_mean_size": 3.7, "mean_absolute_difference_in_changes_between_members_as_percent_of_their_mean_size": 26.5}, "rev-vdW-DF2 against r²SCAN+rVV10": {"on_each_member's_sign": {"agree": 2, "disagree": 0}, "on_each_pair's_order": {"agree": 1, "disagree": 0}, "mean_difference": -0.32, "mean_absolute_difference_as_percent_of_the_mean_size": 18.1, "mean_absolute_difference_in_changes_between_members_as_percent_of_their_mean_size": 81.6}, "RPBE against r²SCAN+rVV10": {"on_each_member's_sign": {"agree": 2, "disagree": 0}, "on_each_pair's_order": {"agree": 1, "disagree": 0}, "mean_difference": -0.465, "mean_absolute_difference_as_percent_of_the_mean_size": 26.3, "mean_absolute_difference_in_changes_between_members_as_percent_of_their_mean_size": 79.6}}}]}